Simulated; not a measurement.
{"formula": "RbKZnF4", "space_group": "I4mm", "property": "relaxed structure and formation energy", "method": {"name": "r²SCAN", "program": "dft", "known_error": "On oxides and halides in our tests, it missed measured formation enthalpies by 0.07 eV per atom and volumes by 1% on average. Its competing phases and elements may have used any of our builds. Put on one zero, their energies agreed within 0.13 meV per atom in nine of ten, but about one magnetic run in fifty ended in another state."}, "notes": ["A learned potential took the relaxation's first steps, and DFT finished it. No distortion of lower symmetry was looked for, except any that an order of spins or orbitals brings, so the crystal may be unstable against one.", "The hull is built from a list of measured and predicted phases of these elements, in the same method. Most of those were relaxed by a learned potential and then loosely by DFT, which in a few left the potential's cell as it was.", "A label such as F1 counts that element's sites, in the structure's order.", "The formation energy is relative to bcc Rb, bcc K, hcp Zn and F₂ molecules.", "Our list of phases has no other structure of this formula, so none was compared.", "The gap of a halide in r²SCAN is typically 25 to 35% too narrow, by our tests."], "structure": {"cell": {"a": 4.091, "c": 13.402}, "sites": [["Rb", "2a", 0, 0, 0], ["K", "2a", 0, 0, 0.2903], ["Zn", "2a", 0, 0, 0.648], ["F", "2a", 0, 0, 0.4968], ["F", "2a", 0, 0, 0.7975], ["F", "4b", 0, 0.5, 0.1508]], "relaxed_in": "r²SCAN", "before_relaxation": {"source": "a calculated one from the Open Quantum Materials Database", "space_group": "I4mm", "cell": {"a": 4.039, "c": 13.246}, "sites": [["Rb", "2a", 0, 0, 0], ["K", "2a", 0, 0, 0.2955], ["Zn", "2a", 0, 0, 0.6493], ["F", "2a", 0, 0, 0.4933], ["F", "2a", 0, 0, 0.8031], ["F", "4b", 0, 0.5, 0.1525]]}}, "values": {"formation_energy_eV_per_atom": -2.861, "energy_above_hull_meV_per_atom": 4, "cohesive_energy_eV_per_atom": 3.8, "band_gap_eV": 5.13, "gap_is_direct": false, "least_direct_gap_eV": 6.44, "density_g_per_cm3": 3.94, "volume_Å3_per_atom": 16.02, "magnetic_order": "none", "dimensions_of_bonding": 3, "is_polar": true, "nearest_neighbours_Å": {"Zn–F": 2.0, "Rb–F": 2.71, "K–F": 2.77}, "neighbours": {"Rb": "9 F (1 at 2.71, 4 at 2.88 and 4 at 2.89 Å)", "K": "9 F (5 at 2.77 and 4 at 2.89 Å)", "Zn": "6 F (1 at 2.00, 1 at 2.03 and 4 at 2.05 Å) [ZnF₆ octahedron]", "F1": "1 Zn at 2.03 Å, 1 K at 2.77 Å and 4 Rb at 2.89 Å", "F2": "1 Zn at 2.00 Å, 1 Rb at 2.71 Å and 4 K at 2.89 Å", "F3": "2 Zn at 2.05 Å (178° apart), 2 K at 2.77 Å and 2 Rb at 2.88 Å"}, "shortest_distances_of_other_pairs_Å": {"K–Zn": 3.46, "Rb–Zn": 3.51, "Rb–K": 3.89}, "lowest_mixture_of_other_formulas": [{"formula": "K2ZnF4", "space_group": "I4/mmm", "share_of_atoms": 0.5, "formation_energy_eV_per_atom": -2.874, "structure_is_from": "the Materials Project"}, {"formula": "Rb2ZnF4", "space_group": "I4/mmm", "share_of_atoms": 0.5, "formation_energy_eV_per_atom": -2.856, "structure_is_from": "the Materials Project"}], "energy_above_that_mixture_meV_per_atom": 4}, "notes_on_the_results": {"notes": ["Through its 6 F, Zn shares corners with 4 Zn (Zn–F–Zn 178°). That count leaves out Rb and K.", "No moments survive from a start with parallel spins.", "The band gap is indirect, from the zone-boundary point k = (0.5, 0.5, 0.5) to Γ. The least direct gap lies at a point near k = (0.04, 0, 0). Here k is in the reciprocal axes of the conventional cell."]}, "run_times": {"relaxation_and_ground_state": ["The learned potential PET-MAD, first guess at the structure, which DFT may not use (7 atoms): 17 s on 4 vCPUs (AMD EPYC).", "r²SCAN single point, 2 runs (7 atoms): 14 s (100 k-points, spin-polarised) and 15 s (400 k-points) on 4 vCPUs.", "r²SCAN relaxation (7 atoms, 100 k-points, 4 steps): 12 s on 4 vCPUs (Intel Xeon).", "r²SCAN single point with band energies, 3 runs (7 atoms, 100 k-points): from 8 s (bands at 7 k-points) to 18 s (bands at 60 k-points) on 4 vCPUs, summing to 36 s.", "Together these used 6.3 vCPU-minutes."]}}